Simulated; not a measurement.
{"formula": "MnPt12Sn3", "space_group": "P4/mmm", "property": "relaxed structure and formation energy", "method": {"name": "r²SCAN", "program": "our DFT code", "known_error": "On magnetic metals in our tests, it missed measured formation enthalpies by 0.08 eV per atom and volumes by 2% on average. Its competing phases and elements may have used any of our builds. Put on one zero, their energies agreed within 0.13 meV per atom in nine of ten, but about one magnetic run in fifty ended in another state."}, "notes": ["A learned potential took the relaxation's first steps, and DFT finished it. No distortion of lower symmetry was looked for, except any that an order of spins or orbitals brings, so the crystal may be unstable against one.", "The values with spin–orbit coupling rest on a further run, with no atom moved and the spins started along c. All the others leave it out. In our tests on six compounds, our DFT code and VASP differed by 0.01 eV per atom on average in the coupling's effect on the formation energy.", "The hull is built from a list of measured and predicted phases of these elements, in the same method. Most of those were relaxed by a learned potential and then loosely by DFT, which in a few left the potential's cell as it was.", "In our tests the cohesive energies of 22 transition metals missed by 0.4 eV per atom on average, and a compound carries its elements' errors in proportion.", "The states at the Fermi level are averaged over about 0.1 eV.", "A label such as Pt1 counts that element's sites, in the structure's order.", "The formation energy is relative to antiferromagnetic δ-Mn (lower in r²SCAN than its usual form), fcc Pt and grey Sn.", "Our list of phases has no other structure of this formula, so none was compared.", "r²SCAN puts grey tin, the reference for Sn, about 0.1 eV per atom too far below white tin, the metal (against the real difference in Mehl et al., arXiv:2010.07168). So a metal's formation energy can be about 0.1 eV too high for each Sn atom, as our fit to measured intermetallics also finds, with a wide scatter. That changes its energy above the hull only where elemental Sn is a competing phase.", "r²SCAN can give a metal moments that are too large, or that the real one lacks, and can choose the wrong order."], "caution": "Some of these results are doubtful; see the notes after them.", "values": {"formation_energy_eV_per_atom": -0.418, "energy_above_hull_meV_per_atom": 5, "cohesive_energy_eV_per_atom": 5.49, "band_gap_eV": 0.0, "states_at_fermi_level_per_eV_per_atom": 0.5, "unenhanced_sommerfeld_coefficient_mJ_per_K2_per_mol_of_atoms": 1.17, "density_g_per_cm3": 17.88, "volume_Å3_per_atom": 15.98, "magnetic_order": "ferromagnetic", "kind_of_order_is_decided_in_this_method": false, "net_moment_μB_per_formula_unit": 5.16, "formation_energy_with_spin_orbit_eV_per_atom": -0.384, "band_gap_with_spin_orbit_eV": 0.0, "states_at_fermi_level_with_spin_orbit_per_eV_per_atom": 0.45, "dimensions_of_bonding": 3, "is_polar": false, "nearest_neighbours_Å": {"Mn–Pt": 2.77, "Pt–Pt": 2.77, "Pt–Sn": 2.82}, "neighbours": {"Mn": "12 Pt (8 at 2.77 and 4 at 2.82 Å) [cuboctahedron]", "Pt1": "8 Pt at 2.77 Å and 4 Mn at 2.82 Å [cuboctahedron]", "Pt2 and Pt3": "4 Sn at 2.82 Å and 8 Pt at 2.83 to 2.87 Å [cuboctahedron]", "Pt4": "2 Mn at 2.77 Å, 8 Pt (2 at 2.77, 4 at 2.82 and 2 at 2.87 Å) and 2 Sn at 2.82 Å [cuboctahedron]", "Pt5": "8 Pt (4 at 2.82, 2 at 2.83 and 2 at 2.85 Å) and 4 Sn (2 at 2.85 and 2 at 2.89 Å) [cuboctahedron]", "Sn1 and Sn2": "12 Pt at 2.82 to 2.89 Å [cuboctahedron]"}, "shortest_distances_of_other_pairs_Å": {"Mn–Sn": 3.9, "Mn–Mn": 3.99, "Sn–Sn": 3.99}, "lowest_mixture_of_other_formulas": [{"formula": "Pt3Sn", "space_group": "Pm-3m", "share_of_atoms": 0.75, "formation_energy_eV_per_atom": -0.393, "structure_is_from": "the Materials Project"}, {"formula": "MnPt3", "space_group": "Pm-3m", "share_of_atoms": 0.25, "formation_energy_eV_per_atom": -0.515, "structure_is_from": "the Materials Project"}], "energy_above_that_mixture_meV_per_atom": 5}, "structure": {"cell": {"a": 3.993, "c": 16.038}, "sites": [["Mn", "1a", 0, 0, 0], ["Pt", "1c", 0.5, 0.5, 0], ["Pt", "1d", 0.5, 0.5, 0.5], ["Pt", "2h", 0.5, 0.5, 0.2482], ["Pt", "4i", 0, 0.5, 0.1194], ["Pt", "4i", 0, 0.5, 0.3735], ["Sn", "1b", 0, 0, 0.5], ["Sn", "2g", 0, 0, 0.2433]], "relaxed_in": "r²SCAN", "before_relaxation": {"source": "a calculated one from the Alexandria database", "space_group": "P4/mmm", "cell": {"a": 4.027, "c": 16.125}, "sites": [["Mn", "1a", 0, 0, 0], ["Pt", "1c", 0.5, 0.5, 0], ["Pt", "1d", 0.5, 0.5, 0.5], ["Pt", "2h", 0.5, 0.5, 0.2476], ["Pt", "4i", 0, 0.5, 0.1185], ["Pt", "4i", 0, 0.5, 0.3731], ["Sn", "1b", 0, 0, 0.5], ["Sn", "2g", 0, 0, 0.243]]}}, "notes_on_the_results": {"notes": ["The relaxed crystal is itself among the listed phases, one from Alexandria.", "The magnetic order is undecided, since the lowest states are too close to rank with confidence."]}, "run_times": {"relaxation_and_ground_state": ["The learned potential PET-OMat, first guess at the structure, which DFT may not use (16 atoms): 7 s on 4 vCPUs (AMD EPYC).", "Our DFT code, r²SCAN single point, 7 runs (spin-polarised): from 10 s (16 atoms, 32 k-points) to 5.5 min (16 atoms, 972 k-points) on 4 vCPUs, summing to 9.2 min.", "Our DFT code, r²SCAN single point (32 atoms, 128 k-points, spin-polarised, light settings): 4 s on one H100 GPU.", "Our DFT code, r²SCAN single point, 5 runs (spin-polarised): from 29 s (16 atoms, 256 k-points, light settings) to 2.0 min (32 atoms, 486 k-points) on 16 vCPUs, summing to 5.2 min.", "Our DFT code, r²SCAN relaxation (16 atoms, 243 k-points, spin-polarised, 5 steps): 18 s on 16 vCPUs (AMD EPYC).", "Our DFT code, r²SCAN single point with band energies (16 atoms, 972 k-points, bands at 111 k-points, spin-polarised): 5 s on one H100 GPU.", "Our DFT code, r²SCAN single point with density of states (16 atoms, 98 k-points, 784-point k-mesh for the density of states, spin-polarised): 1.9 min on 4 vCPUs (Intel Xeon Platinum 8175M).", "Our DFT code, r²SCAN+SOC single point with density of states (16 atoms, 98 k-points, 784-point k-mesh for the density of states): 74 s on 16 vCPUs (AMD EPYC).", "Together these used 2.5 vCPU-hours and 9 s of an H100."]}}